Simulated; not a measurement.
{"formula": "ScNi2B2", "space_group": "I4/mmm", "property": "Bader charges", "method": {"name": "r²SCAN, with Bader's analysis of the density", "program": "our DFT code", "known_error": "In our tests on over 100 crystals, our DFT code's and VASP's mean charges of an element differed by 0.01 e in the median, and by about 0.3 e at most, in perchlorates, where our DFT code's match a calculation with all the electrons."}, "notes": ["A Bader charge is not an oxidation state: in a salt it's usually smaller, and in an alloy it also counts how the atoms share the space.", "Our own script averages the atoms' charges, and gives any maximum of the density on a bond between two like atoms of a non-metal or metalloid to those atoms.", "Electrons between the atoms, as in an electride, count as an atom's unless the density has a maximum there."], "caution": "The crystal's structure or ground state is in some doubt; see the notes after the results.", "structure": {"cell": {"a": 3.43, "c": 8.587}, "sites": [["Sc", "2a", 0, 0, 0], ["Ni", "4d", 0, 0.5, 0.25], ["B", "4e", 0, 0, 0.3945]], "relaxed_in": "r²SCAN", "starting_structure": "a calculated one from the Alexandria database"}, "values": {"mean_charges_e": {"Sc": 1.67, "Ni": -0.22, "B": -0.62}, "mean_basin_volumes_Å3": {"Sc": 9.2, "Ni": 11.1, "B": 9.6}}, "ground_state": {"method": "r²SCAN", "program": "our DFT code", "energy_above_hull_meV_per_atom": 17, "magnetic_order": "ferromagnetic", "kind_of_order_is_decided_in_this_method": false}, "notes_on_the_results": {"notes": ["The remaining notes are on the crystal's structure and ground state.", "The magnetic order is undecided, since the lowest states are too close to rank with confidence. DFT often gives a metal weak moments that the real one lacks, so this one's may not be real."]}, "run_times": {"this_property": ["Our DFT code, r²SCAN single point with Bader charges (5 atoms, 1,600 k-points, spin-polarised): 43 s on 4 vCPUs (AMD EPYC)."]}}